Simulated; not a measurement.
{"formula": "CaScFe2Si2C", "space_group": "Cm", "property": "magnetocrystalline anisotropy and orbital moments", "method": {"name": "r²SCAN with spin–orbit coupling, in the projected form, by second variation, summed by tetrahedra, without the spins' canting", "program": "dft", "known_error": "On 20 ferromagnetic metals in our tests, given their measured structures and orders, it had the measured easy direction for 16 and the anisotropy constant within a factor of two for 10, but another order can reverse its sign. r²SCAN has no unique form for spins that can tilt. On 60 random magnets with small cells, in the DFT code but with smearing, older PAW data and coarser k-meshes, the spin–orbit part in its multicollinear form, which we trust less, differed from the projected form's by a median of 21%, and had the other sign for 6."}, "notes": ["The anisotropy is for 0 K, and includes the dipolar energy. We haven't tested the orbital moments against measurements.", "The remaining notes are on the crystal's structure and ground state.", "r²SCAN puts the magnetic metals Cr, Fe and Co too low in energy beside many of their compounds, so one that has been made can seem unstable, most of all where that element is among its competing phases.", "r²SCAN can give a metal moments that are too large, or that the real one lacks, and can choose the wrong order."], "structure": {"cell": {"a": 10.347, "b": 3.887, "c": 6.688, "beta": 129.5}, "sites": [["Ca", "2a", 0, 0, 0], ["Sc", "2a", 0.1194, 0, 0.6628], ["Fe", "2a", 0.3663, 0, 0.5278], ["Fe", "2a", 0.7697, 0, 0.1415], ["Si", "2a", 0.4093, 0, 0.2362], ["Si", "2a", 0.7219, 0, 0.4367], ["C", "2a", 0.5731, 0, 0.8268]], "relaxed_in": "r²SCAN", "starting_structure": "a calculated one from the Open Quantum Materials Database"}, "values": {"anisotropy_constant_MJ_per_m3": 0.039, "anisotropy_energy_meV_per_magnetic_atom": 0.013, "easy_axis": "[0.33 0 1]", "hard_axis": "b", "direction_is_clear_of_the_k_point_error": false, "orbital_moments_μB": {"spins along [0.33 0 1]": {"Fe1": 0.034, "Fe2": 0.037}, "spins along [1 0 0.30]": {"Fe1": 0.026, "Fe2": 0.024}}}, "ground_state": {"method": "r²SCAN", "program": "dft", "energy_above_hull_meV_per_atom": 61, "magnetic_order": "ferrimagnetic", "kind_of_order_is_decided_in_this_method": false}, "notes_on_the_results": {"notes": ["In the calculated order, spins are opposed in all of the Fe1–Fe2 pairs at 2.86 Å and in all at 3.53 Å. An element's sites are numbered as they come in the structure. The real crystal's pattern can be another.", "Spin–orbit coupling is added to the collinear state by second variation. In r²SCAN the spin moments within atomic spheres are Fe1 1.17, Fe2 −1.05 μB.", "The easiest direction comes out as [0.33 0 1]. Spins along [1 0 0.30] cost 0.0128 meV per magnetic atom more, and along b, the hardest, 0.1006. The barrier between the first two is K = 0.0394 MJ/m³, to within about 0.0348 from the k-points and how they are summed. K is too near its error, so which direction is easier isn't settled.", "In meV per magnetic atom, the energy along [1 0 0.30] less that along [0.33 0 1] is made of +0.0222 from spin–orbit coupling in second variation with smearing, −0.0044 from removing the smearing and −0.0050 from the dipolar fields between the atoms (without a sample's shape). Half the change in each element's spin–orbit energy is Ca +0.0010, Sc −0.0002, Fe +0.0234, Si −0.0013, C −0.0002. That splits what two elements cause together equally between them, and would add up to the first part if second order were exact.", "Orbital moments are means over a site's atoms, projected on orthogonalised (Löwdin) atomic orbitals, in second variation, and positive where parallel to the atom's spin.", "The dipolar part is summed over the spin density of the run without spin–orbit coupling. It leaves out each atom's field on itself, taking an atom to be all the points that lie nearest to it. With touching spheres as the atoms, it would be −0.0049 meV per magnetic atom, in place of −0.0050.", "In its projected form, r²SCAN sees the spin density only along the direction that is being tested, so a tilt of the spins away from that direction has no exchange field. Symmetry lets the spins cant when they lie along some of these directions. The projected form leaves out the energy of that canting, which can exceed the whole anisotropy, and reverse its sign.", "The finest k-mesh has 2,880 points. The directions' energies are summed on it by tetrahedra, which have no smearing but converge more slowly with the k-mesh. The density, the spin and orbital moments and the elements' shares have a Gaussian smearing of 0.1 eV. The PAW data and the cutoff, of 561 eV, are the defaults of the DFT code."]}, "run_times": {"this_property": ["r²SCAN single point (7 atoms, 360 k-points, spin-polarised): 53 s on 4 vCPUs (Intel Xeon).", "NumPy and SciPy, dipolar sum over the spin density: 4 s on 4 vCPUs (Intel Xeon).", "r²SCAN single point with force-theorem magnetic anisotropy, continued from the converged state (7 atoms, 360 k-points, 2,880-point k-mesh for the non-self-consistent bands, spin-polarised): 6.9 min on 4 vCPUs (Intel Xeon).", "Together these used 31 vCPU-minutes."]}}